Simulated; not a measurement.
{"formula": "Ca2NbN3", "space_group": "C2/c", "property": "band gap", "method": {"name": "HSE06, without phonons or spin–orbit coupling, but for the values that name the coupling", "program": "dft", "known_error": "In our tests on 150 semiconductors to which it gave 1 to 4 eV, HSE06 missed the measured gap by 0.3 eV on average, and was up to about 1 eV too narrow in ionic ones."}, "notes": ["Coordinates of k are in the reciprocal axes of the conventional cell."], "caution": "The crystal's structure or ground state is in some doubt; see the notes after the results.", "values": {"band_gap_eV": 1.85, "gap_type": "indirect", "valence_top_at": "Γ", "conduction_bottom_at": "zone-boundary point k = (1, 0, 0)", "least_direct_gap_eV": 2.05, "least_direct_gap_at": "zone-boundary point k = (1, 0, 0)", "band_gap_with_spin_orbit_eV": 1.85}, "structure": {"cell": {"a": 10.573, "b": 5.133, "c": 6.346, "beta": 107.61}, "sites": [["Ca", "8f", 0.1718, 0.0009, 0.0862], ["Nb", "4e", 0, 0.4402, 0.25], ["N", "4e", 0, 0.0802, 0.25], ["N", "8f", 0.1414, 0.4968, 0.0698]], "relaxed_in": "r²SCAN", "starting_structure": "a calculated one from the Open Quantum Materials Database"}, "ground_state": {"method": "r²SCAN", "program": "dft", "energy_above_hull_meV_per_atom": 10, "band_gap_eV": 1.24, "magnetic_order": "none"}, "notes_on_the_results": {"notes": ["Spin–orbit coupling doesn't change the gap in r²SCAN on this structure, and so is taken not to change HSE06's.", "The remaining notes are on the crystal's structure and ground state.", "The crystal lies 10 meV per atom above another structure of this formula, one from our own calculations in space group Cc."]}, "run_times": {"this_property": ["HSE06 single point with band energies (12 atoms, 135 k-points, bands at 2 k-points): 33 s on 16 vCPUs (AMD EPYC).", "r²SCAN+SOC single point with band energies (12 atoms, 60 k-points, with a search for the band edges over many further k-points): 11 s on 16 vCPUs (AMD EPYC).", "Together these used 12 vCPU-minutes.", "Of these, the runs added for a study of the band edges with spin–orbit coupling (methods run: r²SCAN+SOC) used 2.9 vCPU-minutes.", "A calculation may also rest on runs that weren't added for it."]}}